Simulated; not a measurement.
{"formula": "WPt9Al2", "space_group": "P4/mmm", "property": "vacancy", "of": {"defect": "W vacancy", "charge": 0}, "method": {"name": "r²SCAN supercell, relaxed in a fixed cell", "program": "dft", "known_error": "In 25 pure metals the vacancy's energy was 0.3 eV from the measured one on average and up to 1.1 eV off; no alloy or metallic compound was checked, and of magnetic compounds only two oxides, whose O vacancies were 0.3 and 0.9 eV too high."}, "notes": ["It is in a supercell of 96 atoms that repeats every 11.1 Å.", "The values leave out spin–orbit coupling."], "values": {"formation_energy_with_its_atom_put_in_its_element_eV": -0.27, "the_same_with_no_atom_moved_eV": 0.01, "element_as": "bcc W (space group Im-3m)", "change_of_net_moment_muB": 0.0}, "structure": {"cell": {"a": 3.912, "c": 11.738}, "sites": [["W", "1a", 0, 0, 0], ["Pt", "1c", 0.5, 0.5, 0], ["Pt", "2e", 0, 0.5, 0.5], ["Pt", "2h", 0.5, 0.5, 0.3323], ["Pt", "4i", 0, 0.5, 0.1641], ["Al", "2g", 0, 0, 0.343]], "relaxed_in": "r²SCAN", "starting_structure": "a calculated one, made by putting other elements into a structure from the Materials Project or the Crystallography Open Database and relaxing it with the learned potential PET-OMat"}, "ground_state": {"method": "r²SCAN", "program": "dft", "energy_above_hull_meV_per_atom": 28, "magnetic_order": "none"}, "notes_on_the_results": {"notes": ["Since its energy is below zero, the perfect crystal would give up some W to the element. The energy with no atom moved is rough, since it adds the gain by relaxing as found on the relaxation's coarser k-points.", "Relaxing moves the nearest atoms: 12 Pt by 0.02 Å outwards.", "The final run's finer k-points raised the vacancy's energy by 0.10 eV, which is included. A learned potential (PET-OMat) gave DFT its first guess, and found no other low minimum by pushing the atoms around this vacancy."]}, "run_times": {"this_property": ["The learned potential PET-OMat, relaxations of a supercell with a vacancy (95 atoms, 1 defect position): 34 s on 16 vCPUs (Intel Xeon).", "r²SCAN relaxation in a fixed cell, 2 runs (3×3×3 k-mesh, 4 steps): 36 s (96 atoms) and 37 s (95 atoms) on 16 vCPUs (AMD EPYC).", "r²SCAN single point, 4 runs (95 atoms): from 46 s (3×3×3 k-mesh) to 3.2 min (96 k-points) on 16 vCPUs, summing to 6.7 min.", "r²SCAN single point, 2 runs (12 atoms): 18 s (216 k-points) and 37 s (768 k-points) on 4 vCPUs (Intel Xeon).", "Together these used 2.3 vCPU-hours.", "Its runs, timed or not, include those on the perfect crystal, but not any shared ones behind its element's energy."]}}